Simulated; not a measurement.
{"formula": "Mg6CoIn2", "space_group": "P-62m", "property": "Bader charges", "method": {"name": "r²SCAN, with Bader's analysis of the density", "program": "our DFT code", "known_error": "In our tests on over 100 crystals, our DFT code's and VASP's mean charges of an element differed by 0.01 e in the median, and by about 0.3 e at most, in perchlorates, where our DFT code's match a calculation with all the electrons."}, "notes": ["A Bader charge is not an oxidation state: in a salt it's usually smaller, and in an alloy it also counts how the atoms share the space.", "Our own script averages the atoms' charges, and gives any maximum of the density on a bond between two like atoms of a non-metal or metalloid to those atoms.", "Electrons between the atoms, as in an electride, count as an atom's unless the density has a maximum there.", "The remaining notes are on the crystal's structure and ground state.", "r²SCAN puts the magnetic metals Cr, Fe and Co too low in energy beside many of their compounds, so one that has been made can seem unstable, most of all where that element is among its competing phases.", "r²SCAN can give a metal moments that are too large, or that the real one lacks, and can choose the wrong order."], "values": {"mean_charges_e": {"Mg": 1.41, "Co": -4.0, "In": -2.22}, "mean_basin_volumes_Å3": {"Mg": 8.1, "Co": 46.9, "In": 45.4}}, "structure": {"cell": {"a": 8.095, "c": 3.281}, "sites": [["Mg", "3f", 0.3577, 0, 0], ["Mg", "3g", 0.7451, 0, 0.5], ["Co", "1a", 0, 0, 0], ["In", "2d", "1/3", "2/3", 0.5]], "relaxed_in": "r²SCAN", "starting_structure": "a guess, made by putting other elements into a known structure and scaling its cell"}, "ground_state": {"method": "r²SCAN", "program": "our DFT code", "energy_above_hull_meV_per_atom": 74, "magnetic_order": "antiferromagnetic"}, "run_times": {"this_property": ["Our DFT code, r²SCAN single point with Bader charges (18 atoms, 240 k-points, spin-polarised): 66 s on 16 vCPUs (AMD EPYC)."]}}